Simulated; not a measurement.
{"formula": "Mg3MoO6", "space_group": "R3", "property": "lattice thermal conductivity", "of": {"temperature_K": 600}, "method": {"name": "the phonons' Boltzmann equation with three-phonon, four-phonon and isotope scattering, and wave-like tunnelling between branches, on forces from r²SCAN", "program": "The DFT code, phono3py 4.13 and FourPhonon 1.3, with our own scripts for the force constants", "known_error": "In our test of r²SCAN near 300 K on 7 crystals with such strongly damped phonons, it was typically a factor of 1.4 from the measured value, and mostly too low."}, "notes": ["The crystal is taken as perfectly ordered, and any mixing of its elements on one kind of site, as in a solid solution, would usually lower the conductivity, and greatly if their masses differ widely.", "The conductivity is a mean over directions, for the perfect lattice as it is at 0 K, whether or not that survives to this temperature.", "The force constants were fitted to the forces in 142 randomly displaced supercells, with Born charges found by perturbation theory with r²SCAN.", "The strongest bonds set the cubic forces' share, which says little of a loosely held atom.", "The carriers' medians are weighted by the heat that each mode carries, and that of the free path needn't be the product of the other two. These medians follow whichever modes still carry the heat, so more scattering can raise them.", "Branches are counted from the lowest at each wavevector.", "The phonons' mesh has 1,089 wavevectors, and a listed mode's share of the heat is that of all its equivalent wavevectors together. The modes nearest Γ also stand for the longer waves that the mesh misses, so their shares, and those of the lowest frequencies, depend on the mesh.", "Tunnelling between branches is in the conductivity, and is left out of the shares of the heat and of the medians.", "The grains' walls are taken to scatter every phonon. The values by axis within one grain have the bulk crystal's tunnelling.", "An element's sites are numbered in the order in which the structure lists them.", "Wavevectors q are in the reciprocal axes of the conventional cell.", "The remaining notes are on the crystal's structure and ground state.", "The gap in r²SCAN is typically 20 to 30% too narrow, by our tests."], "caution": "Some of these results are doubtful; see the notes after them.", "values": {"conductivity_W_per_m_K": 3.5, "conductivity_by_axis_W_per_m_K": {"a": 3.6, "b": 3.6, "c": 3.2}, "isotopically_pure_conductivity_W_per_m_K": 3.5, "conductivity_in_100_nm_grains_W_per_m_K": 2.9, "conductivity_by_axis_within_one_100_nm_grain_W_per_m_K": {"a": 3.0, "b": 3.0, "c": 2.6}, "frequency_below_which_heat_is_carried_in_100_nm_grains_cm-1": {"50%": 93, "90%": 282}, "percent_of_heat_by_the_lowest_three_branches_in_100_nm_grains": 83, "lattice_thermal_diffusivity_mm2_per_s": 0.95, "isochoric_heat_capacity_MJ_per_m3_K": 3.63, "heat_carriers": {"median_free_path_nm": 15, "median_speed_km_per_s": 4.1, "median_lifetime_ps": 2.9, "percent_of_heat_capacity_that_carries_half_the_heat": 0.53}, "frequency_below_which_heat_is_carried_cm-1": {"50%": 82, "90%": 245}, "percent_of_heat_by_frequency_cm-1": {"0 to 50": 21, "50 to 100": 40, "100 to 150": 24, "150 to 200": 3, "200 to 250": 3, "250 to 300": 3, "300 to 350": 2, "350 to 400": 1, "over 400": 4}, "percent_of_heat_by_branch": {"1": 23, "2": 36, "3": 27, "4": 1, "5": 1, "6": 1, "7 to 30": 10}, "modes_that_carry_the_most_heat": [{"branch": 3, "at": "q = (1/11, 0, 0)", "equivalent_wavevectors": 6, "frequency_cm-1": 56, "speed_km_per_s": 7.9, "lifetime_ps": 8.7, "percent_of_heat": 7.2}, {"branch": 2, "at": "q = (1/11, 0, 1/3)", "equivalent_wavevectors": 6, "frequency_cm-1": 48, "speed_km_per_s": 4.5, "lifetime_ps": 15, "percent_of_heat": 4.1}, {"branch": 2, "at": "q = (1/11, 0, 0)", "equivalent_wavevectors": 6, "frequency_cm-1": 32, "speed_km_per_s": 4.7, "lifetime_ps": 14, "percent_of_heat": 4.0}, {"branch": 1, "at": "q = (1/11, 0, 0)", "equivalent_wavevectors": 6, "frequency_cm-1": 28, "speed_km_per_s": 4.3, "lifetime_ps": 16, "percent_of_heat": 3.9}, {"branch": 1, "at": "q = (0, 1/11, 1/3)", "equivalent_wavevectors": 6, "frequency_cm-1": 47, "speed_km_per_s": 4.5, "lifetime_ps": 12, "percent_of_heat": 3.4}, {"branch": 3, "at": "q = (0, 0, 1/3)", "equivalent_wavevectors": 2, "frequency_cm-1": 62, "speed_km_per_s": 7.5, "lifetime_ps": 9.1, "percent_of_heat": 3.2}, {"branch": 3, "at": "q = (1/11, 0, 1/3)", "equivalent_wavevectors": 6, "frequency_cm-1": 82, "speed_km_per_s": 7.3, "lifetime_ps": 3.6, "percent_of_heat": 2.6}, {"branch": 2, "at": "q = (0, 1/11, 1/3)", "equivalent_wavevectors": 6, "frequency_cm-1": 48, "speed_km_per_s": 4.4, "lifetime_ps": 7.8, "percent_of_heat": 2.0}], "heat_capacity_weighted_anharmonic_linewidth_percent_of_frequency": 4.7, "cubic_forces_at_classical_thermal_displacements_percent_of_harmonic": 23, "four_phonon_percent_of_heat_carrying_phonons_scattering": 9, "tunnelling_percent_of_conductivity": 23}, "structure": {"cell": {"a": 5.125, "c": 13.8}, "sites": [["Mg", "3a", 0, 0, 0], ["Mg", "3a", 0, 0, 0.2163], ["Mg", "3a", 0, 0, 0.505], ["Mo", "3a", 0, 0, 0.7085], ["O", "9b", 0.034, 0.3337, 0.7737], ["O", "9b", 0.0453, 0.6736, 0.2799]], "relaxed_in": "r²SCAN", "starting_structure": "a calculated one from the Alexandria database"}, "ground_state": {"method": "r²SCAN", "program": "dft", "energy_above_hull_meV_per_atom": 44, "magnetic_order": "none"}, "notes_on_the_results": {"notes": ["The conductivity would be 8% higher without four-phonon scattering, and unchanged in the relaxation-time approximation.", "Our own correction for the longest sound waves, which phono3py's mesh samples poorly, gives 11% of the conductivity.", "Tunnelling isn't calculated again for the mean values without four-phonon scattering, with one isotope of each element and in grains, but is held at 0.81 W/(m K).", "By the fitted force constants, the lowest optical mode at Γ is 205 cm⁻¹, moving the atoms mostly along c, with 70% of its kinetic energy on Mg (61% on Mg1) and 25% on Mo; and the lowest mode of the waves that double the cell, at q = (0, 1/2, 1), is 121 cm⁻¹, with 59% of its kinetic energy on Mo, 21% on O (11% on O1 and 10% on O2) and 20% on Mg (13% on Mg1).", "At 600 K its phonons are strongly damped. Heat then also shifts their frequencies, which is left out, and can change the value by a third or more.", "A separate calculation of its harmonic spectrum, by frozen waves, found no imaginary mode at its own wavevectors."]}, "run_times": {"this_property": ["Drawing of randomly displaced supercells: 2 s on 4 vCPUs (AMD EPYC).", "r²SCAN single point, 124 runs: from 8 s (30 atoms, 9 k-points) to 28 s (50 atoms, 9 k-points) on 4 vCPUs (AMD EPYC), summing to 34 min.", "r²SCAN single point, 22 runs (50 atoms, 12 k-points): 7 to 13 s each on 16 vCPUs (AMD EPYC), summing to 3.8 min.", "r²SCAN DFPT permittivity and Born charges with their ground state (10 atoms, 162 k-points, further k-points of its own for the field's response): 9 s on 16 vCPUs (AMD EPYC).", "phono3py and FourPhonon, phonon Boltzmann transport with three-phonon scattering and randomly sampled four-phonon processes, after a fit of force constants to given forces (10 atoms, 1,089 three-phonon q-points): 4.0 min on 16 vCPUs (AMD EPYC).", "Together these used 4.3 vCPU-hours."]}}